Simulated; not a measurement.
{"step": "AlH(N(CH3)2)* → Al(N(CH3)2)* + H*", "face": "RuAl(100)", "about": "Part of a network of reactions for the thermal atomic layer deposition of RuAl on itself. The slab was cut from the crystal at rev-vdW-DF2's lattice (a = 2.993 Å), and is 8.8 Å thick, with its lowest 57% of atoms held and Al outermost. In rev-vdW-DF2 it had the lowest surface energy of 8 endings of 5 low-index faces that aren't polar, each in its smallest cell, at chemical potentials midway between those of the film's equilibria with its two neighbouring solids. In rev-vdW-DF2's tests of this slab with Cl, CO and an adatom, a finer k-mesh than the energies' moved an energy of adsorption by up to 0.02 eV (0.9%), a wider cell (where the site was the same) by 0.02 eV (0.9%), and more held layers by 0.02 eV (1.2%), where the percentages are of those energies' mean size.", "method": "Plane-wave PAW DFT in our DFT code. rev-vdW-DF2 made the structures and vibrations, from starts that learned potentials proposed, and r²SCAN+rVV10, optB88-vdW and RPBE are single points on those structures. optB88-vdW is close kin to rev-vdW-DF2, so their agreement shows little, and RPBE has no dispersion, so it binds large fragments too weakly. A star marks what is adsorbed. Each fragment is alone in its cell on a clean face, where a film that grows is crowded and rough. Energies are electronic, with no zero-point energy unless they say so. The slab is Al48Ru36, with its lowest 48 atoms held, in a cell of 1.07 nm² by 25 Å, with a dipole correction. Its k-mesh is 2×2 shifted for structures and 3×3 for energies, which are extrapolated from a Gaussian smearing of 0.2 eV. Each energy had a search for lower electronic states. rev-vdW-DF2's also tested for a magnet, and the other methods have spin only where it found one. Wavenumbers are with the slab held still, so by the reduced mass the stretch of a bond to one of its atoms is too low, by up to about half where that atom is much the lighter. Reactants and products are each at their lowest found, and apart, from runs that aren't among those timed here. Atoms count as bonded within 1.22 times the sum of their covalent radii plus 0.1 Å, and hollows of different stacking aren't told apart.", "search": "The learned potential PET-MAD began 18 scans and 40 guesses with the bonds half made, and refined the lowest, which it also tried at 24 other places. Another learned potential climbed from 32 copies of the lowest tops. DFT tried 3 of the lowest paths, and a lower one may exist. Moves between sites and conformers are taken to be faster than the step. One calculator jumped between all these structures, which is the likely cause of any warning on its trajectory's energy.", "known_errors": ["Against 15 barriers of small molecules on Ru, Rh, Ir and NiAl, derived from measurements (three are those of functionals that match molecular beams, one of them RPBE), the mean absolute error was 0.41 eV (46% of the mean size) in rev-vdW-DF2, 0.50 (55%) in r²SCAN+rVV10, 0.35 (39%) in optB88-vdW and 0.16 (18%) in RPBE. On average rev-vdW-DF2 put the 7 from the gas 0.56 eV (77%) too low, the 5 splittings on the surface 0.29 eV (31%) too low and the 3 recombinations 0.28 eV (22%) too high. In rev-vdW-DF2, 29 differences between them of over 0.2 eV (0.87 on average) were 58% off, and 86% had the right sign. So rev-vdW-DF2 missed our pass mark (0.2 eV and 25%, with differences under 50% off and 85% right in sign). RPBE met it. Trends between faces are barely tested. No measured case had a halogen, a precursor or a large ligand, or was on Mo or a silicide.", "In all 26 whole reactions that were checked against tabulated enthalpies (of metal halides, carbonyls and RuO₄), all four methods put the way from the gaseous precursor to the film too far uphill, by a mean 1.6 to 1.9 eV a molecule (47% to 57% of the mean size). Their spread doesn't show this error, and how it's shared among the steps is unknown.", "A random 162 steps were searched again on PET-MAD alone, about three times as hard and from another seed. In rev-vdW-DF2 its top was over 0.1 eV lower (about 14% of a typical barrier) in 24, and that much higher in 11. Only 10 of the lower ones were converged saddles that lead to the products, and those were at most 0.5 eV lower.", "As a test of the program alone, VASP made r²SCAN+rVV10 single points on the same structures for 1099 steps of smaller fragments without spin. Its barriers differed from our DFT code's by a mean 0.004 eV (0.6% of their mean size), and by at most 0.03."], "outcome": "The top is a saddle that was converged on DFT's forces, with a negative curvature along its mode. DFT relaxations from its two sides gave the structures before and after it. Those could stop at 0.05 eV/Å, so either may be a shelf and no true minimum.", "top_above_the_reactants_eV": {"rev-vdW-DF2": 0.93, "r²SCAN+rVV10": 1.2, "optB88-vdW": 0.86, "RPBE": 0.96, "range": "0.34 eV, 34% of their mean size (0.34 eV without RPBE)"}, "reaction_energy_eV": {"rev-vdW-DF2": 0.63, "r²SCAN+rVV10": 0.85, "optB88-vdW": 0.59, "RPBE": 0.53, "range": "0.32 eV, 49% of their mean size (0.26 eV without RPBE)", "signs": "agree"}, "rates": {"about": "By transition-state theory, at kT/h over the highest in free energy of the top and the two sides, with no tunnelling, diffusion or count of equivalent paths. Where two fragments meet, a constant is per site, and is to be multiplied by both coverages. The adsorbate's atoms vibrate harmonically on a rigid slab, with imaginary modes and those under 50 cm⁻¹ raised to that, which understates the entropy of what is loosely bound.", "°C": [200, 300, 400], "forward": {"rev-vdW-DF2_zero_point_change_to_the_top_eV": -0.06, "rev-vdW-DF2_prefactor_over_the_top_at_300_°C_per_s": "1.1e+13", "log10_rate_constant_per_s": {"rev-vdW-DF2": [3.7, 5.4, 6.6], "r²SCAN+rVV10": [0.9, 3.1, 4.6], "optB88-vdW": [4.5, 6.1, 7.1], "RPBE": [3.4, 5.1, 6.4], "range": [3.6, 3.0, 2.5], "range_without_RPBE": [3.6, 3.0, 2.5]}}, "backward": {"rev-vdW-DF2_zero_point_change_to_the_top_eV": -0.02, "rev-vdW-DF2_prefactor_over_the_top_at_300_°C_per_s": "3.1e+12", "log10_rate_constant_per_s": {"rev-vdW-DF2": [9.4, 10.0, 10.4], "r²SCAN+rVV10": [8.9, 9.6, 10.0], "optB88-vdW": [9.8, 10.3, 10.7], "RPBE": [8.1, 8.9, 9.4], "range": [1.7, 1.4, 1.3], "range_without_RPBE": [0.9, 0.7, 0.7]}}}, "in_rev-vdW-DF2": {"apart": {"AlH(N(CH3)2)*": "Al to 4 Al and 1 Ru; N to 1 Al; H to 1 Al", "Al(N(CH3)2)*": "Al to 4 Al; N to 1 Al", "H*": "H to 1 Al"}, "along_the_path": {"before": {"eV_against_the_top_on_the_structures_mesh": -0.53, "parting_Al1–H11_Å": 1.74, "bonded": "Al to 4 Al and 1 Ru; N to 1 Al; H to 1 Al"}, "top": {"eV_against_the_top_on_the_structures_mesh": 0.0, "parting_Al1–H11_Å": 3.22, "bonded": "Al to 2 Al; N to 1 Al; H to 1 Al"}, "after": {"eV_against_the_top_on_the_structures_mesh": -0.32, "parting_Al1–H11_Å": 5.03, "bonded": "Al to 4 Al; N to 1 Al; H to 1 Al"}}, "at_the_top": {"bonds_to_the_slab_Å": {"Al1–Al(s)": [2.6, 3.01], "N6–Al(s)": [2.03], "H11–Al(s)": [1.64]}, "own_bonds_Å": {"Al1–N6": 1.99, "C2–N6": 1.48, "N6–C7": 1.48}, "bader_charge_e": -1.26, "bader_charges_e": {"Al1": 0.49, "C2": 0.28, "N6": -1.52, "C7": 0.29}, "work_function_eV": {"clean": 3.36, "with_it": 3.44}, "largest_move_of_a_slab_atom_Å": 0.29, "wavenumbers_cm-1": "59i 65 103 177 181 202 235 250 262 290 442 479 482 515 881 1016 1064 1088 1127 1193 1375 1402 1412 1424 1432 1437 1612 2875 2880 2929 2938 2946 2965", "structure_Å": "Al1 0.00 0.00 2.40; C2 -0.06 -2.79 2.86; H3 0.00 -2.64 3.95; H4 -0.45 -3.80 2.67; H5 0.97 -2.73 2.46; N6 -0.92 -1.76 2.23; C7 -2.22 -1.76 2.93; H8 -2.74 -2.73 2.79; H9 -2.88 -0.97 2.54; H10 -2.09 -1.59 4.02; H11 3.05 -0.95 1.93; Al(s) 0.68 0.78 0.01; Al(s) -1.01 -1.80 0.21; Al(s) 3.12 -0.93 0.29"}}, "run_times": ["a search for a fragment's poses with the learned potential PET-MAD (95 atoms): 480 s on 16 vCPUs (AMD EPYC).", "a search for a step's saddles with the learned potential PET-MAD (95 atoms): 1,890 s on 16 vCPUs (AMD EPYC).", "rev-vdW-DF2 search for a saddle and its ends in our DFT code, with the learned potential PET-MAD choosing the steps, 2 runs (95 atoms): 515 to 827 s each on 16 vCPUs (AMD EPYC).", "rev-vdW-DF2 relaxation of a slab in our DFT code (84 atoms): 28 s on 16 vCPUs (AMD EPYC).", "rev-vdW-DF2 single point on a slab in our DFT code, with a search for lower electronic states, 3 runs (84 to 95 atoms): 19 to 295 s each on 16 vCPUs (AMD EPYC).", "r²SCAN+rVV10 single point on a slab in our DFT code, with a search for lower electronic states, 2 runs (84 to 95 atoms): 89 to 152 s each on 16 vCPUs (AMD EPYC).", "optB88-vdW single point on a slab in our DFT code, with a search for lower electronic states, 2 runs (84 to 95 atoms): 42 to 53 s each on 16 vCPUs (AMD EPYC).", "RPBE single point on a slab in our DFT code, with a search for lower electronic states, 2 runs (84 to 95 atoms): 21 to 46 s each on 16 vCPUs (AMD EPYC).", "searches for saddles and their ends with a learned potential, and not DFT (95 atoms): 8 s on one shared H100.", "rev-vdW-DF2 force constants of an adsorbate by finite differences in our DFT code, 2 runs (95 atoms): 399 to 622 s each on 16 vCPUs (AMD EPYC)."]}